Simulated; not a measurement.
{"formula": "MoSeS", "space_group": "P6_3mc", "property": "point defect", "of": {"defect": "interstitial S"}, "method": {"name": "HSE06 supercell at one k-point, with the atoms held where r²SCAN+rVV10 left them after a search in PBEsol, and corrected for its size", "program": "VASP 6.6.1, with our DFT code for the band gap and the permittivities, and pydefect 0.10.1 for the correction", "known_error": "This sort of defect wasn't checked systematically, but donors' levels deeper than 0.1 eV were 0.3 eV from measured ones on average, and anion vacancies' 0.5 eV."}, "notes": ["Charges from 0 to −2 were calculated, in a supercell of 54 atoms whose images lie 9.7 Å apart. There, at one mean-value k-point, away from Γ, VASP relaxed nine defect structures with PBEsol, and then, with r²SCAN+rVV10, the best at each charge that the defect held. A relaxation stops, often at its first step in the second functional, once it is predicted to gain under 4 meV more in the first or 8 meV in the second, and that gain is counted. One that runs out of steps may have up to 50 meV left. The size correction (after Kumagai and Oba) uses a static permittivity of 6.4 to 15.8 by axis.", "Only its likeliest places were calculated, so a lower one may have been missed. Only the nearest neighbours are listed, so longer bonds may be left out."], "caution": "Some of these results are doubtful; see the notes after them.", "values": {"host_band_gap_eV": 1.36, "stable_charges": [0], "further_charges_may_be_stable": true, "transition_levels": []}, "structure": {"cell": {"a": 3.238, "c": 12.733}, "sites": [["Mo", "2b", "1/3", "2/3", 0], ["Se", "2b", "1/3", "2/3", 0.367], ["S", "2b", "1/3", "2/3", 0.6195]], "relaxed_in": "r²SCAN+rVV10", "starting_structure": "a calculated one from the Open Quantum Materials Database"}, "ground_state": {"method": "r²SCAN+rVV10", "program": "our DFT code", "energy_above_hull_meV_per_atom": 6, "magnetic_order": "none"}, "notes_on_the_results": {"notes": ["VASP then ran HSE06 on three of the defect's structures and on the perfect cell, with the atoms held. Those are the states that were stable in r²SCAN or might become so, and the hybrid hasn't tested any other charge. The valence-band top is the perfect cell's highest level, moved by r²SCAN's step from its k-point to the true top, and the gap of 1.4 eV is HSE06's by our DFT code.", "The defect is neutral at every Fermi level, with no level found in the gap. No positive state was found to be stable in the gap. No negative state was found to be stable in the gap (though the crossing (0/−2) lies only 0.06 eV inside the conduction band).", "Counting from the valence-band top, the study from r²SCAN+rVV10's energies, in the same gap, has (0/−2) at 1.27 eV.", "At a charge of 0, it has 1 S at 1.97 Å and 1 Se at 2.42 Å.", "At a charge of 0, HSE06 leaves a force of 0.7 eV/Å, net of any in the perfect cell, on an atom, so that state might gain up to some tenths of an eV by relaxing.", "At a charge of 0 at least one starting structure didn't settle, or rearranged the whole cell, and is left out. No run was made at a positive charge, since the search stops where PBEsol shows no level of the defect's own for more holes, so such a state isn't ruled out.", "The remaining notes are on the crystal's structure and ground state.", "At its size, the gap in r²SCAN+rVV10 is typically 20 to 40% too narrow, by our tests, and can be under half the real one."]}, "run_times": {"this_property": ["Our DFT code, r²SCAN single point, 2 runs (6 atoms): 5 s (98 k-points) and 7 s (432 k-points) on 4 vCPUs (AMD EPYC).", "Our DFT code, r²SCAN single point with band energies, 4 runs (6 atoms): from 6 s (243 k-points, bands at 4 k-points) to 13 s (300 k-points, bands at 124 k-points) on 4 vCPUs (AMD EPYC), summing to 35 s.", "Our DFT code, HSE06 single point with band energies (6 atoms, 243 k-points, bands at 1 k-point): 30 s on 16 vCPUs (AMD EPYC).", "Our DFT code, HSE06 single point (6 atoms, 243 k-points): 23 s on 16 vCPUs (AMD EPYC).", "Our DFT code, r²SCAN DFPT Γ-point phonons, permittivity and Born charges with their ground state (6 atoms, 243 k-points, further k-points of its own for the field's response): 23 s on 16 vCPUs (AMD EPYC).", "pydefect, finite-size charge corrections, 8 runs: 2 to 3 s each on 4 vCPUs, summing to 23 s.", "Its runs, timed or not, include those on the perfect crystal, and the semilocal search for the defect's structures."]}}